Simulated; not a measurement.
{"formula": "Y3Al4Si6", "space_group": "P-3m1", "property": "electric field gradients and quadrupole couplings", "method": {"name": "r²SCAN", "program": "dft", "known_error": "In our tests on 74 crystals, 83 quadrupole couplings of various elements lay typically 10% from the measured ones, and within 25% four times in five, though small ones can be far off."}, "notes": ["The gradients are for atoms at rest. Vzz is the tensor's principal value of largest size. A coupling is the size of eQVzz/h, for the isotope's tabulated quadrupole moment Q (Stone, IAEA, INDC(NDS)-0833, 2021). A site's number counts its element's sites in the structure's order."], "caution": "Some of these results are doubtful; see the notes after them.", "values": {"sites": {"Y1": {"Vzz_1e21_V_per_m2": -0.42, "asymmetry": 0.0}, "Y2": {"Vzz_1e21_V_per_m2": -1.4, "asymmetry": 0.0}, "Al1": {"Vzz_1e21_V_per_m2": -0.22, "asymmetry": 0.0, "Vzz_axis": "along c (towards a neighbouring Si)", "isotope": "27Al", "quadrupole_coupling_size_MHz": 0.788, "highest_NQR_line_MHz": 0.237}, "Al2": {"Vzz_1e21_V_per_m2": 0.18, "asymmetry": 0.0, "Vzz_axis": "along c (towards a neighbouring Si)", "isotope": "27Al", "quadrupole_coupling_size_MHz": 0.651, "highest_NQR_line_MHz": 0.195}, "Si1": {"Vzz_1e21_V_per_m2": 0.19, "asymmetry": 0.0}, "Si2": {"Vzz_1e21_V_per_m2": -2.73, "asymmetry": 0.0}, "Si3": {"Vzz_1e21_V_per_m2": -0.31, "asymmetry": 0.0}}}, "structure": {"cell": {"a": 4.137, "c": 17.345}, "sites": [["Y", "1a", 0, 0, 0], ["Y", "2c", 0, 0, 0.391], ["Al", "2d", "1/3", "2/3", 0.1393], ["Al", "2d", "1/3", "2/3", 0.7533], ["Si", "2d", "1/3", "2/3", 0.285], ["Si", "2d", "1/3", "2/3", 0.5039], ["Si", "2d", "1/3", "2/3", 0.8998]], "relaxed_in": "r²SCAN", "starting_structure": "a guess, made by putting other elements into another crystal's structure, and relaxing or resizing it with learned potentials"}, "ground_state": {"method": "r²SCAN", "program": "dft", "energy_above_hull_meV_per_atom": 8, "magnetic_order": "none"}, "notes_on_the_results": {"notes": ["By Löwdin's projections, Al1's p orbital along the axis of Vzz holds 0.67 electrons, and the two across it 0.64 each on average; Al2's p orbital along the axis of Vzz holds 0.66 electrons, and the two across it 0.64 each on average. These counts move charge from anions to cations, so they compare only between sites with like neighbours, and to about 0.03 electron. In our tests an imbalance of under 0.2 electron followed the gradient poorly.", "At Y1, Y2, Si1, Si2 and Si3, a coarser mesh of k-points may change the gradient by up to a quarter, or by 0.04 × 10²¹ V/m² where it is small."]}, "run_times": {"this_property": ["r²SCAN single point with electric field gradients, 2 runs (13 atoms): 6 s (441 k-points) and 7 s (900 k-points) on 16 vCPUs (AMD EPYC).", "r²SCAN single point (13 atoms, 441 k-points): 7 s on 16 vCPUs (AMD EPYC).", "Together these used 5.3 vCPU-minutes."]}}